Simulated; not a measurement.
{"stack_from_the_bottom_up": "W(110) | 4 atomic planes of Ti(0001) | Ru(0001)", "subject": "The electrical resistance and the adhesion of a thin crystalline layer between two conductors, as at the floor of a via in a chip's wiring.", "series": ["W(110) | 4 atomic planes of Ti(0001) | another conductor (what changes is that conductor, and with it the match of the lattices)", "Ru(0001) | 4 atomic planes of Ti(0001) | another conductor (what changes is that conductor, and with it the match of the lattices)", "Liners between W(110) and Ru(0001) (what changes is the liner, which is one sheet, a film of about 1 nm, or a few such films)"], "method": {"structure": "Plane-wave PAW r²SCAN in our DFT code, at 0 K, with a smooth cutoff centred on 450 eV and no spin–orbit coupling. The slab has 146 atoms and 72 Å², with vacuum beyond it and a dipole correction. Its crystals share one plane lattice, at which each bulk was relaxed along the normal. Each lead's outer planes keep that bulk's spacing, and the upper ones move as one block. The rest was relaxed with 12 k-points in the plane and 0.2 eV of Gaussian smearing, without spin.", "search": "The learned potentials PET-MAD-XS and PET-MAD proposed forms, in 405 relaxations and short anneals. Those varied each crystal's translation and twin, and the number of each lead's atoms at its face (by whole formula units), which come from or go to its bulk. 2 of 2 independent searches ended within 0.01 J/m² of PET-MAD's lowest. r²SCAN relaxed 5 forms, and the lowest that kept both leads' crystals whole is given. The faces, their terminations and orientation, and the repeat were chosen, and not searched. The interfaces were kept sharp, so mixing and reaction weren't tried.", "resistance": "Landauer transmission at zero bias between two semi-infinite perfect crystals, from plane-wave PAW DFT in our DFT code, in r²SCAN, PBEsol, LAK (the meta-GGA of Lebeda, Aschebrock and Kümmel) and PBEsol+SOC (with spin–orbit coupling), all on one structure. The junction's potential comes from a slab of 268 atoms, with about 15 Å or more of each crystal, k-points that span 38 Å or more, a Gaussian smearing of 0.1 eV and no search for lower electronic states. Each crystal's potential comes from a bulk run of its own. The plane waves fade out smoothly around 450 eV in r²SCAN, 360 eV in PBEsol, 570 eV in LAK and 360 eV in PBEsol+SOC. The conductance per area, G, is averaged over the electrons' energies at 300 K, with the atoms at rest, and is summed over 74 inequivalent k-points in r²SCAN, on a fixed mesh of 18×8. With G₁ and G₂ the perfect crystals' ballistic conductances, the specific resistance is 1/G − (1/G₁ + 1/G₂)/2, a formula that takes the arriving electrons' directions to be randomised. 1 fΩ m² is 10⁻¹⁵ Ω m².", "adhesion": "The work of adhesion parts two materials. A bare lead is left with a perfect, pure face, for which any atoms come from or go to its bulk, and a film stays on its other side. Each half keeps the stack's plane lattice, and was shaken and relaxed by r²SCAN, with no search for reconstructions. The energies are single points with 26 k-points and 0.15 eV of smearing, extrapolated to none, each with a search for lower electronic states, which tries other magnetic orders in r²SCAN only. PBEsol and RPBE use r²SCAN's structures, scaled evenly to their own mean volume of the two leads."}, "checks_and_errors": {"resistance": "This method missed its lab check. On sharp joins of 27 pairs of elemental metals, the main method differed from the resistances measured in cold, mostly sputtered multilayers by a factor of 1.8 on average, with 16 too high, and several off by over threefold. A magnet counted by a quarter of the sum of its two spins' resistances. Without the 4 pairs that mix most in those samples the mean factor was 1.6. Where two pairs' measurements differ by over 75%, it ordered them rightly 83% of the time. Through a layer of h-BN it was many orders of magnitude under the one measurement, whose transferred sheet may not have been in clean contact. We found no usable measurement for a conducting liner, a residue or a compound's join. As a second code, SIESTA with TBtrans repeated 88 of our smaller junctions in PBEsol, on the same structures and by the same formula. Of those, 53 had a liner or residue, and 81 were drawn at random. It gave no result on 2 more. It hadn't finished 2 more. Our DFT code's whole resistance differed from SIESTA's by a median 1.9%, and by at most 17%.", "adhesion": "Works of adhesion missed our lab check, on 12 similar pairs, nearly all with Cu. Clean cells at 0 K differed from the measurements, most of which were made hot, by 99% of their size on average (10 too high).", "our_tests_of_these_stacks": "In 12 stacks, longer leads with refined k-points moved the resistance by under 4%, but by 9% through graphene. In eight, denser k-points moved the work by under 1%. Relaxing 4 Å more of each lead moved the work by up to 3%, and the resistance by up to 4% in six joins and by 5, 9 and 21% through three crystalline films. In 11 such stacks drawn at random, a search of twice the effort from another seed found a form over 0.01 J/m² lower once, by 0.08 J/m². The match matters more: Mo(001) | TiN(001) | Mo(001) had about three times the resistance and twice the adhesion with Mo[100] along TiN[110], atom for atom, as with their cube axes aligned, at 8:9 cells.", "limits": "The film has no vacancies or grain boundaries, and its atoms are at rest, so it lacks a real film's own resistivity, and its resistance needn't rise with its thickness. A real liner is often amorphous, off its formula or oxidised. A small repeat has no widely spaced misfit dislocations, and fixes the crystals' orientation and strain."}, "layers_in_r²SCAN": {"lower W": {"crystal": "bcc", "surface_cells": 10, "principal_strains_in_the_plane_percent": [1.7, 0.0], "strain_along_the_normal_percent": -0.6}, "Ti": {"crystal": "hcp", "surface_cells": 9, "principal_strains_in_the_plane_percent": [3.8, 3.5], "height_from_its_lowest_atom_to_its_highest_A": 6.9, "mean_and_largest_distance_of_an_atom_from_its_crystal's_site_A": [0.12, 0.44], "least_angle_between_its_closest_rows_and_those_of_the_crystal_below_deg": 0}, "upper Ru": {"crystal": "hcp", "surface_cells": 12, "principal_strains_in_the_plane_percent": [-2.4, -2.7], "strain_along_the_normal_percent": 1.4, "least_angle_between_its_closest_rows_and_those_of_the_crystal_below_deg": 29}, "atoms_added_to_the_lower_and_the_upper_lead's_perfect_face": [0, 0]}, "resistance": {"by_method": {"r²SCAN": {"specific_resistance_fOhm_m2": 3.24, "conductance_per_fOhm_m2": 0.2401, "perfect_crystal's_ballistic_conductance_per_fOhm_m2": {"lower W": 0.792, "upper Ru": 1.73}, "percent_of_channels_reflected": {"lower W": 69.7, "upper Ru": 86.1}, "percent_that_must_reflect_for_want_of_a_channel_at_the_same_wavevector_of_this_cell": {"lower W": 0.0, "upper Ru": 54.0}, "change_in_the_resistance_on_every_other_k_point_percent": -0.4}, "PBEsol": {"specific_resistance_fOhm_m2": 3.04, "conductance_per_fOhm_m2": 0.2558, "perfect_crystal's_ballistic_conductance_per_fOhm_m2": {"lower W": 0.87, "upper Ru": 1.72}, "percent_of_channels_reflected": {"lower W": 70.6, "upper Ru": 85.1}, "percent_that_must_reflect_for_want_of_a_channel_at_the_same_wavevector_of_this_cell": {"lower W": 0.0, "upper Ru": 49.0}, "change_in_the_resistance_on_every_other_k_point_percent": -1.4}, "LAK": {"specific_resistance_fOhm_m2": 3.8, "conductance_per_fOhm_m2": 0.2074, "perfect_crystal's_ballistic_conductance_per_fOhm_m2": {"lower W": 0.681, "upper Ru": 1.74}, "percent_of_channels_reflected": {"lower W": 69.5, "upper Ru": 88.1}, "percent_that_must_reflect_for_want_of_a_channel_at_the_same_wavevector_of_this_cell": {"lower W": 0.0, "upper Ru": 61.0}, "change_in_the_resistance_on_every_other_k_point_percent": 0.4}, "PBEsol+SOC": {"specific_resistance_fOhm_m2": 3.27, "conductance_per_fOhm_m2": 0.235, "perfect_crystal's_ballistic_conductance_per_fOhm_m2": {"lower W": 0.726, "upper Ru": 1.7}, "percent_of_channels_reflected": {"lower W": 67.6, "upper Ru": 86.2}, "percent_that_must_reflect_for_want_of_a_channel_at_the_same_wavevector_of_this_cell": {"lower W": 0.0, "upper Ru": 57.0}, "change_in_the_resistance_on_every_other_k_point_percent": -1.3}}, "range_across_methods_as_percent_of_their_mean": 22.7, "what_it_adds_to_a_via_of_10_by_10_nm_in_r²SCAN_ohm": 32.4}, "adhesion": {"lower W | Ti": {"work_of_adhesion_J_m2": {"r²SCAN": 5.0, "PBEsol": 5.29, "RPBE": 4.44}, "work_functions_of_the_parted_faces_in_r²SCAN_eV": {"lower half": 4.79, "upper half": 3.91}}, "Ti | upper Ru": {"work_of_adhesion_J_m2": {"r²SCAN": 4.91, "PBEsol": 5.19, "RPBE": 4.26}, "work_functions_of_the_parted_faces_in_r²SCAN_eV": {"lower half": 3.88, "upper half": 5.06}}}, "other_low_forms": [{"r²SCAN_energy_over_the_given_form_J_m2": 0.013, "r²SCAN_specific_resistance_fOhm_m2": 3.85, "spin": "Unlike the given form's, its transmission has moments of up to 0.6 μB."}], "with_copper_for_comparison": {"Cu(111) | 4 atomic planes of Ti(0001) | Cu(111)": {"specific_resistance_fOhm_m2": {"r²SCAN": 4.98, "PBEsol": 4.11, "LAK": 5.56}, "work_of_adhesion_J_m2": {"r²SCAN": 3.36, "PBEsol": 3.64, "RPBE": 2.73}}}, "bonds_and_charges_in_r²SCAN": {"lower W | Ti": {"spacing_of_the_two_first_layers_A": 2.25, "their_ranges_of_heights_A": [0.09, 0.1], "pairs_of_the_two_materials": {"W-Ti": {"shortest_A": 2.64, "within_3.48_A": {"per_nm2": 45.7, "mean_A": 2.94}}}, "atoms_at_the_interface": {"lower W": {"W": {"atoms": 10}}, "Ti": {"Ti": {"atoms": 9}}}}, "Ti | upper Ru": {"spacing_of_the_two_first_layers_A": 2.14, "their_ranges_of_heights_A": [0.04, 0.06], "pairs_of_the_two_materials": {"Ti-Ru": {"shortest_A": 2.36, "within_3.48_A": {"per_nm2": 49.9, "mean_A": 2.83}}}, "atoms_at_the_interface": {"Ti": {"Ti": {"atoms": 9}}, "upper Ru": {"Ru": {"atoms": 12}}}}, "the leads' deeper relaxed planes": {"lower W": {"W": {"atoms": 20}}, "upper Ru": {"Ru": {"atoms": 24}}}}, "notes": ["r²SCAN found moments of up to 1.3 μB in the upper half of cut 1 and 1.4 μB in the lower half of cut 2, counting the slab's far faces.", "PBEsol found moments of up to 0.8 μB in the upper half of cut 1 and 1.0 μB in the lower half of cut 2, counting the slab's far faces.", "RPBE found moments of up to 1.1 μB in the upper half of cut 1 and 1.2 μB in the lower half of cut 2, counting the slab's far faces."], "structure": {"about": "The relaxed slab. Its first 20 atoms and its next 24 are perfect crystal, which the lower and the upper lead continue.", "cell_A": [[5.275, 0.0, 0.0], [-2.5977, 13.6815, 0.0], [0.0, 0.0, 42.0]], "atoms_A": [["W", -2.078, 10.945, 8.726], ["W", 0.3, 12.313, 8.726], ["W", 0.0, 0.0, 8.726], ["W", 2.378, 1.368, 8.726], ["W", -0.52, 2.736, 8.726], ["W", 1.858, 4.104, 8.726], ["W", -1.039, 5.473, 8.726], ["W", 1.339, 6.841, 8.726], ["W", -1.559, 8.209, 8.726], ["W", 0.819, 9.577, 8.726], ["W", -0.63, 10.261, 6.5], ["W", 1.748, 11.629, 6.5], ["W", -1.149, 12.997, 6.5], ["W", 3.826, 0.684, 6.5], ["W", 0.929, 2.052, 6.5], ["W", 3.307, 3.42, 6.5], ["W", 0.41, 4.789, 6.5], ["W", 2.787, 6.157, 6.5], ["W", -0.11, 7.525, 6.5], ["W", 2.268, 8.893, 6.5], ["Ru", -1.43, 10.788, 33.102], ["Ru", 1.207, 10.788, 33.102], ["Ru", -0.105, 13.068, 33.102], ["Ru", 2.533, 13.068, 33.102], ["Ru", 3.818, 1.667, 33.102], ["Ru", 1.181, 1.667, 33.102], ["Ru", -0.132, 3.947, 33.102], ["Ru", 2.506, 3.947, 33.102], ["Ru", 1.194, 6.227, 33.102], ["Ru", 3.831, 6.227, 33.102], ["Ru", 2.519, 8.507, 33.102], ["Ru", -0.118, 8.507, 33.102], ["Ru", 2.525, 10.028, 35.263], ["Ru", -0.113, 10.028, 35.263], ["Ru", -1.425, 12.309, 35.263], ["Ru", 1.213, 12.309, 35.263], ["Ru", 2.498, 0.907, 35.263], ["Ru", -0.139, 0.907, 35.263], ["Ru", 3.824, 3.188, 35.263], ["Ru", 1.186, 3.188, 35.263], ["Ru", -0.126, 5.468, 35.263], ["Ru", 2.512, 5.468, 35.263], ["Ru", 1.2, 7.748, 35.263], ["Ru", -1.438, 7.748, 35.263], ["W", -1.178, 13.004, 15.393], ["W", 3.75, 0.702, 15.353], ["W", 0.846, 2.055, 15.39], ["W", 3.246, 3.418, 15.413], ["W", 0.389, 4.788, 15.423], ["W", 2.809, 6.16, 15.418], ["W", -0.049, 7.528, 15.402], ["W", 2.347, 8.895, 15.377], ["W", -0.557, 10.245, 15.329], ["W", 1.77, 11.63, 15.384], ["W", 0.301, 12.315, 13.149], ["W", 5.264, -0.003, 13.159], ["W", 2.358, 1.368, 13.177], ["W", 4.742, 2.742, 13.187], ["W", 1.847, 4.107, 13.198], ["W", -1.04, 5.471, 13.2], ["W", 1.349, 6.835, 13.193], ["W", -1.545, 8.2, 13.178], ["W", 0.838, 9.574, 13.167], ["W", -2.068, 10.952, 13.157], ["W", 1.747, 11.627, 10.952], ["W", -1.149, 13.003, 10.954], ["W", 3.823, 0.693, 10.954], ["W", 0.921, 2.06, 10.957], ["W", 3.298, 3.424, 10.964], ["W", 0.406, 4.79, 10.964], ["W", 2.79, 6.152, 10.963], ["W", -0.102, 7.518, 10.961], ["W", 2.277, 8.886, 10.955], ["W", -0.625, 10.254, 10.952], ["Ti", -1.377, 11.356, 17.576], ["Ti", 1.823, 13.251, 17.654], ["Ti", 1.929, 1.045, 17.623], ["Ti", 4.491, 2.558, 17.65], ["Ti", 1.746, 4.018, 17.668], ["Ti", -1.037, 5.47, 17.663], ["Ti", 1.456, 6.93, 17.664], ["Ti", -1.313, 8.378, 17.629], ["Ti", 1.237, 9.85, 17.572], ["Ti", 0.802, 11.53, 19.855], ["Ti", -1.73, 13.114, 19.898], ["Ti", 3.467, 0.968, 19.961], ["Ti", 0.813, 2.399, 19.931], ["Ti", 3.422, 3.905, 19.961], ["Ti", 0.7, 5.402, 19.965], ["Ti", 3.311, 6.904, 19.945], ["Ti", 0.637, 8.455, 19.919], ["Ti", 3.286, 9.946, 19.884], ["Ti", -0.965, 11.527, 22.109], ["Ti", 1.664, 13.01, 22.124], ["Ti", 1.645, 0.898, 22.18], ["Ti", 4.308, 2.43, 22.201], ["Ti", 1.636, 3.912, 22.189], ["Ti", -1.018, 5.458, 22.205], ["Ti", 1.607, 6.983, 22.184], ["Ti", -1.048, 8.474, 22.173], ["Ti", 1.615, 10.021, 22.157], ["Ti", 0.742, 11.491, 24.449], ["Ti", -1.908, 13.092, 24.436], ["Ti", 3.451, 0.901, 24.449], ["Ti", 3.342, 3.981, 24.47], ["Ti", 0.737, 2.352, 24.476], ["Ti", 0.811, 5.468, 24.462], ["Ti", 3.365, 6.924, 24.468], ["Ti", 0.71, 8.551, 24.45], ["Ti", -1.818, 10.043, 24.435], ["Ru", 2.431, 10.018, 26.577], ["Ru", -0.115, 10.027, 26.623], ["Ru", -1.369, 12.236, 26.575], ["Ru", 1.247, 12.394, 26.584], ["Ru", 2.407, 0.897, 26.582], ["Ru", -0.139, 0.9, 26.627], ["Ru", 3.883, 3.112, 26.596], ["Ru", 1.222, 3.277, 26.598], ["Ru", -0.22, 5.459, 26.592], ["Ru", 2.511, 5.466, 26.632], ["Ru", 1.253, 7.674, 26.588], ["Ru", -1.405, 7.838, 26.592], ["Ru", -1.447, 10.781, 28.803], ["Ru", 1.204, 10.797, 28.804], ["Ru", -0.111, 13.065, 28.792], ["Ru", 2.537, 13.058, 28.806], ["Ru", 3.802, 1.658, 28.805], ["Ru", 1.178, 1.675, 28.808], ["Ru", -0.136, 3.946, 28.8], ["Ru", 2.511, 3.938, 28.811], ["Ru", 1.177, 6.221, 28.807], ["Ru", 3.828, 6.237, 28.81], ["Ru", 2.513, 8.507, 28.794], ["Ru", -0.114, 8.499, 28.805], ["Ru", 2.52, 10.027, 30.945], ["Ru", -0.116, 10.027, 30.931], ["Ru", -1.428, 12.306, 30.944], ["Ru", 1.209, 12.308, 30.944], ["Ru", 2.493, 0.904, 30.945], ["Ru", -0.143, 0.905, 30.932], ["Ru", 3.821, 3.184, 30.948], ["Ru", 1.183, 3.187, 30.946], ["Ru", -0.131, 5.466, 30.947], ["Ru", 2.508, 5.466, 30.934], ["Ru", 1.196, 7.746, 30.946], ["Ru", -1.442, 7.749, 30.945]]}, "run_times": ["r²SCAN relaxation of a bulk crystal, in our DFT code, 3 runs (1 to 2 atoms): 5 to 7 s each on 8 vCPUs (AMD EPYC).", "r²SCAN relaxation of the bulk crystals on their common plane lattice, in our DFT code (2 atoms): 53 s on 16 vCPUs (Intel Xeon 6975P-C).", "search for the stack's forms with the learned potentials PET-MAD-XS and PET-MAD, 2 runs (146 atoms): 772 to 990 s each on 16 vCPUs (AMD EPYC).", "r²SCAN relaxation of the stack, in our DFT code, 5 runs (145 to 146 atoms): 592 to 1,787 s each on 32 vCPUs (AMD EPYC, AMD EPYC 9755, Intel Xeon).", "r²SCAN single point of a strained bulk crystal, in our DFT code (2 atoms): 44 s on 16 vCPUs (Intel Xeon 6975P-C).", "r²SCAN single point, in our DFT code, 5 runs (96 to 146 atoms): 116 to 170 s each on one H100.", "r²SCAN relaxation of the stack, in our DFT code (146 atoms): 75 s on one H100.", "r²SCAN relaxation of one of the parted halves, in our DFT code, 4 runs (50 to 96 atoms): 95 to 1,033 s each on 16 vCPUs (AMD EPYC, Intel Xeon).", "r²SCAN single point, in our DFT code, 2 runs (50 to 60 atoms): 1,542 to 2,018 s each on 16 vCPUs (Intel Xeon).", "PBEsol relaxation of a bulk crystal, in our DFT code, 2 runs (1 to 2 atoms): 4 to 10 s each on 8 vCPUs (AMD EPYC).", "PBEsol single point, in our DFT code, 2 runs (50 to 60 atoms): 903 to 1,041 s each on 16 vCPUs (Intel Xeon).", "RPBE relaxation of a bulk crystal, in our DFT code, 2 runs (1 to 2 atoms): 5 to 7 s each on 8 vCPUs (AMD EPYC).", "RPBE single point, in our DFT code, 2 runs (50 to 60 atoms): 300 to 489 s each on 16 vCPUs (AMD EPYC, Intel Xeon).", "r²SCAN single point, in our DFT code, in which at least one calculation stopped for want of memory, 2 runs: 658 to 677 s each on 16 vCPUs (AMD EPYC).", "r²SCAN relaxation of one of the parted halves, in our DFT code (96 atoms): 34 s on one H100.", "PBEsol single point, in our DFT code, 2 runs (86 to 96 atoms): 26 to 39 s each on one H100.", "RPBE single point, in our DFT code, 2 runs (86 to 96 atoms): 25 to 40 s each on one H100.", "PBEsol single point, in our DFT code (146 atoms): 715 s on 32 vCPUs (AMD EPYC).", "RPBE single point, in our DFT code (146 atoms): 832 s on 32 vCPUs (AMD EPYC).", "r²SCAN single point, in our DFT code, 2 runs (86 atoms): 5,747 to 5,939 s each on 32 vCPUs (AMD EPYC 9755, Intel Xeon).", "r²SCAN relaxation of one of the parted halves, in our DFT code (86 atoms): 1,304 s on 32 vCPUs (AMD EPYC 9755).", "r²SCAN transmission in our DFT code, 2 runs (268 atoms): 158 to 451 s each on one H100.", "PBEsol transmission in our DFT code (268 atoms): 141 s on one H100.", "LAK transmission in our DFT code (268 atoms): 205 s on one H100.", "PBEsol+SOC transmission in our DFT code (268 atoms): 875 s on one H100."]}